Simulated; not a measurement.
{"formula": "La3AlSn", "space_group": "C2/m", "property": "magnetic ground state among collinear orders", "method": {"name": "r²SCAN", "program": "dft", "known_error": "On metals with no moment on V to Ni or in an f shell in our tests, it told rightly whether a magnet has a net moment or is an antiferromagnet in 4 of 7, gave moments to 7 of 18 that have no magnetic order, and made weak magnets' moments several times too large. Its competing phases and elements may have used any of our builds. Put on one zero, their energies agreed within 0.13 meV per atom in nine of ten, but about one magnetic run in fifty ended in another state."}, "notes": ["The moments are spins alone, and a site's is that within a sphere whose radius is about 0.4 of its atom's shortest bond.", "A label such as La1 counts that element's sites, in the structure's order.", "The values with spin–orbit coupling rest on a further run, with no atom moved and the spins started along c. All the others leave it out.", "The polarisation is averaged over about 0.1 eV.", "r²SCAN can give a metal moments that are too large, or that the real one lacks, and can choose the wrong order."], "caution": "Some of these results are doubtful; see the notes after them.", "values": {"magnetic_order": "ferromagnetic", "kind_of_order_is_decided_in_this_method": false, "net_moment_μB_per_formula_unit": 1.17, "magnetisation_T": 0.082, "site_moments_μB": {"La1": 0.16, "La2": 0.1, "La3": 0.19}, "spin_polarisation_at_fermi_level_percent": 45, "with_spin_orbit": {"sizes_of_spin_moments_μB": {"La": 0.15}, "net_spin_moment_μB_per_formula_unit": 1.16}, "without_it_on_the_same_k_points": {"sizes_of_spin_moments_μB": {"La": 0.15}, "net_spin_moment_μB_per_formula_unit": 1.15}, "list_of_orders": [{"order": "parallel spins", "energy_meV_per_magnetic_atom": 0}, {"order": "spins opposed in all of the La1–La1 pairs at 3.38 Å and all at 6.25 Å (0.2 μB on only half of the La)", "energy_meV_per_magnetic_atom": 1.5}, {"order": "spins opposed in all of the La1–La1 pairs at 3.38 Å, none of the La3–La3 pairs at 4.37 Å, none at 5.83 Å and none of the La1–La1 pairs at 6.25 Å (0.2 μB on only half of the La)", "energy_meV_per_magnetic_atom": 2.2}]}, "structure": {"cell": {"a": 16.828, "b": 4.371, "c": 9.03, "beta": 95.67}, "sites": [["La", "4i", 0.0472, 0, 0.1741], ["La", "4i", 0.2382, 0, 0.8125], ["La", "4i", 0.4051, 0, 0.4456], ["Al", "4i", 0.2136, 0, 0.4342], ["Sn", "4i", 0.3931, 0, 0.0768]], "relaxed_in": "r²SCAN", "starting_structure": "a calculated one from the Alexandria database"}, "ground_state": {"method": "r²SCAN", "program": "dft", "energy_above_hull_meV_per_atom": 78}, "notes_on_the_results": {"notes": ["By their coarse meshes of k-points, the list's energies can be several meV off.", "The magnetic order is undecided, since the lowest states are too close to rank with confidence. One of them has opposed spins and no net moment, and the values are for another.", "This is the lowest state found from 25 collinear starts. The list's distances and energies, per La, are from rougher runs with fewer k-points, on the structure relaxed from parallel spins. With the two compared states relaxed and with the full k-points, the best other state lies 0.7 meV per La higher. The list leaves out further states, from +4.1 up."]}}